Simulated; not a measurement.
{"formula": "Si2Se", "space_group": "Cmcm", "property": "dielectric response", "method": {"name": "r²SCAN perturbation theory for the field, and r²SCAN+rVV10 finite displacements for the vibrations, at 0 K", "program": "dft", "known_error": "In our tests against measurements, in r²SCAN, electronic permittivities were typically 5% off (81 crystals)."}, "notes": ["HSE06, or a U, can also open a gap in a crystal that is really a metal, and an insulator's response then doesn't apply to it."], "caution": "The crystal's structure or ground state is in some doubt; see the notes after the results.", "structure": {"cell": {"a": 3.909, "b": 19.45, "c": 3.606}, "sites": [["Si", "4c", 0, 0.0371, 0.25], ["Si", "4c", 0, 0.6048, 0.25], ["Se", "4c", 0, 0.3201, 0.25]], "relaxed_in": "r²SCAN+rVV10", "starting_structure": "a calculated one from the Alexandria database"}, "values": {"static_permittivity": null, "electronic_permittivity": null, "ionic_permittivity": null, "refractive_index": null, "principal_refractive_indices": null, "birefringence": null, "reflectance_below_the_gap": null, "electronic_polarisability_Å3_per_formula_unit": null, "static_permittivity_tensor": null, "electronic_permittivity_tensor": null, "born_charges_e": null, "infrared_active_frequencies_cm-1": null, "permittivity_that_each_adds": null, "other_optical_frequencies_cm-1": null, "highest_polar_longitudinal_frequency_cm-1": null}, "ground_state": {"method": "r²SCAN+rVV10", "program": "dft", "energy_above_hull_meV_per_atom": 53, "magnetic_order": "none"}, "notes_on_the_results": {"notes": ["No permittivity is given. In r²SCAN+rVV10 the crystal has no gap, so it screens a steady field completely.", "The crystal has no gap in r²SCAN+rVV10, and a separate run found one of 0.50 eV in HSE06.", "The remaining notes are on the crystal's structure and ground state.", "The ground state's bands, in r²SCAN+rVV10, touch or overlap only slightly, and that functional can close a real gap."]}}